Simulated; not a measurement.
{"film": "amorphous In–Ga–Zn oxide (In:Ga:Zn = 3:2:1)", "defect": "one added H", "method": "Plane-wave PAW DFT in VASP 6.6.1, with the potentials In_d, Ga_d_GW, Zn, O and H, at 450 eV, in a periodic amorphous cell of about 72 metal atoms, made self-consistent at the one k-point (¼, ¼, ¼). Each run begins with a rough one in PBEsol, which in a charged cell gives a BRMIX warning, as it starts from neutral atoms. Every run is a single point at a structure that r²SCAN relaxed in our DFT code, in a cell that a learned potential had quenched. A defect's structure is a minimum from a search about one site. It needn't be the lowest there, nor its charge the stable one. The cell has one defect for about 100 O, and a uniform background cancels any charge. Its O are matched to the perfect film's by the least movement, which also names any vacant site, and a distance from the defect is from the nearest of that site and its H. r²SCAN and LAK are meta-GGAs, and HSE06 is a screened hybrid. A quadrupole coupling, as NMR sees it, is C_Q = eQV_zz/h, where V_zz is the largest principal value in size of the electric field gradient at the nucleus, with the atoms at rest and no spin. η is that tensor's asymmetry, from 0 to 1, and near 1 the sign of C_Q means little. Q is 2.85783 for ²H, −25.58 for ¹⁷O, 772 for ¹¹⁵In, 107 for ⁷¹Ga and 122 for ⁶⁷Zn, in mb (Pyykkö, Mol. Phys. 116, 1328, 2018), the last good to 8%. The cores are frozen, so their polarisation is left out. The atoms described are any H, any hydroxyl's O, the nearest metal to any H on metal and, where electrons are trapped, the nearby metal or pair of metals whose spheres gain most s electrons in r²SCAN. Beside an H, those must also match the metals that hold the electrons in our DFT code. If that leaves no O or no metal, the most changed one is added, which is that within 4 Å whose 1s level the defect moves most, up or down. In, Ga and Zn count as bonded to O within 2.65, 2.35 and 2.5 Å, and to H within 2.45, 2.2 and 2.25, and H to O within 1.3.", "film's_making": "The film is modelled by 8 cubic, periodic and stoichiometric cells of 174 atoms, with no surface and no hydrogen of their own. A learned potential cooled each from a melt, at 10 K/ps from 1,900 to 700 K, at no pressure. r²SCAN relaxed the cells to zero pressure, though a cube keeps a shear stress of about 1 GPa, and aged them: it put a vacancy (neutral, and +2) or a proton at each O, or a hydride beside each metal atom, relaxed, undid that and relaxed again, and kept any form that was over 0.04 eV lower with no O–O or metal–metal bond. A wider search can still find lower ones. A sputtered or ALD film isn't made so, and its structure may differ.", "known_errors": "Against PySCF's r²SCAN with all electrons in 11 small molecules, the gradients at In, Ga and Zn were on average 10 to 12% too small with the usual potentials, and 2 to 4% with semicore ones, which free the next s and p shells. With either they were about 4% too small at O, and 3% too large at H. In four cells of amorphous InGaZnO₄, semicore potentials raised In's by 10%, Ga's by 9% and Zn's by 4%. No value here is corrected for that. In five defects' cells with the usual potentials, a cutoff of 600 eV or four k-points moved an element's in r²SCAN by under 1% on average. No larger cell was tried, and no second code has repeated a film.", "lab_check": "Against seven measured couplings of Zn, Ga and O in crystalline oxides and hydroxides, r²SCAN's median miss was 20%, which misses our bar of 15%, LAK's 20% and HSE06's 18%. r²SCAN's were 20 to 26% too small at three Ga, 43% at the one Zn, and up to 17% too large at three O. With semicore potentials, which we tried afterwards, its median miss was 18%. We found none at In or H, or in a film.", "series": "Quadrupole couplings: added H atoms in amorphous In–Ga–Zn oxide (In:Ga:Zn = 3:2:1)", "cell": {"name": "cell 5, site 117", "atoms_with_no_defect": "In36 Ga24 Zn12 O102", "side_Å": 12.98, "film's_density_g/cm³": 6.15}, "charge": "−1", "hydrogen_is": "H on metal", "atoms_within_4_Å_of_the_defect_or_described_below,_by_their_numbers_in_this_cell,_xyz_in_Å": "H 174: 0.00 0.00 0.00; Ga 47: -1.39 -0.24 1.01; Ga 37: 1.03 0.27 -1.59; O 173: 0.73 -1.62 -1.56; O 117: -1.00 1.52 1.72; O 105: -0.10 1.75 -1.84; O 91: -1.89 -1.90 0.29; O 83: -2.63 0.80 -0.38; O 113: -0.44 -0.89 2.64; Ga 55: -1.01 -2.31 -1.30; Ga 43: -1.76 0.97 -2.03; O 167: 2.77 0.56 -1.07; O 131: -1.64 -0.80 -2.52; O 148: 2.12 1.13 2.16; In 35: 0.79 2.69 1.80; Zn 70: -2.27 2.54 0.60; In 32: 3.54 0.35 0.80; In 14: 2.02 -3.03 -0.09; O 151: 3.04 -1.81 1.28; In 5: 1.31 -0.18 3.59; O 156: 1.70 0.02 -3.46; O 85: -3.08 -0.10 2.40; O 161: 0.13 -3.90 -0.57", "about_this_form": ["This form came from a search for H on metal, which usually isn't the lowest at this charge: in r²SCAN a hydroxyl beside a metal–metal bond is often lower."], "nuclei": [{"nucleus": "²H of atom 174", "is": "an H on metal", "neighbours_(and_how_many_O_each_metal_has)": "Ga at 1.73 Å (5 O), Ga at 1.92 Å (4 O); nearest O at 2.37 and 2.50 Å", "C_Q_MHz": {"r²SCAN": 0.063, "LAK": 0.065, "HSE06": 0.067}, "η": {"r²SCAN": 0.06, "LAK": 0.06, "HSE06": 0.06}}, {"nucleus": "¹⁷O of atom 85", "is": "the most changed O within 4 Å", "neighbours_(and_how_many_O_each_metal_has)": "Ga at 2.08 Å (6 O), In at 2.12 Å (6 O), Ga at 2.19 Å (5 O), In at 2.28 Å (6 O)", "from_the_defect_Å": 3.9, "in_the_perfect_film": "Ga at 1.94 Å (5 O), Ga at 2.08 Å (6 O), In at 2.14 Å (6 O), In at 2.29 Å (6 O)", "moved_from_there_Å": 0.05, "in_the_perfect_film_in_r²SCAN": {"C_Q_MHz": -2.22, "η": 0.55}, "C_Q_MHz": {"r²SCAN": -1.73, "LAK": -1.73, "HSE06": -1.72}, "η": {"r²SCAN": 0.82, "LAK": 0.81, "HSE06": 0.8}}, {"nucleus": "⁷¹Ga of atom 47", "is": "the nearest metal to an H on metal", "neighbours": "O at 1.88, 1.94, 1.99, 2.14 and 2.19 Å; H at 1.73 Å; nearest metal In at 2.89 Å", "from_the_defect_Å": 1.73, "in_the_perfect_film": "O at 1.83, 1.90, 1.94, 2.02 and 2.08 Å; nearest metal In at 2.80 Å", "moved_from_there_Å": 0.34, "in_the_perfect_film_in_r²SCAN": {"C_Q_MHz": -28.6, "η": 0.32}, "C_Q_MHz": {"r²SCAN": -20.4, "LAK": -20.6, "HSE06": -21.3}, "η": {"r²SCAN": 0.41, "LAK": 0.42, "HSE06": 0.41}}], "other_atoms_within_4_Å": {"columns": "the atom (and its neighbours), its distance from the defect in Å, C_Q in MHz in the perfect film in r²SCAN, the same here in r²SCAN, LAK and HSE06, and η here in r²SCAN", "rows": ["Ga 37 (4 O and 1 H, was 4 O) 1.92 15.1 15.5 15.8 16.5 0.60", "O 173 (In2Ga2, was InGa2) 2.37 -3.88 -2.75 -2.64 -2.81 0.33", "O 117 (In2GaZn) 2.50 -2.74 -2.06 -1.96 -2.18 0.86", "O 105 (Ga2Zn) 2.54 5.71 6.24 5.85 6.46 0.27", "O 91 (Ga2Zn) 2.70 5.74 5.60 5.27 5.79 0.19", "O 83 (InGa2Zn) 2.78 2.83 2.75 2.63 2.88 0.61", "O 113 (In3Ga) 2.82 3.13 2.99 2.73 3.18 0.74", "Ga 55 (5 O) 2.84 -11.1 13.5 13.8 14.1 0.79", "Ga 43 (4 O) 2.86 7.2 -7.4 -7.4 -7.7 0.90", "O 167 (InGaZn) 3.03 5.43 5.39 4.97 5.63 0.72", "O 131 (InGa2) 3.11 5.26 5.57 5.19 5.79 0.59", "O 148 (In3) 3.23 4.70 4.63 4.17 4.94 0.03", "In 35 (5 O) 3.33 223 226 224 237 0.69", "Zn 70 (5 O) 3.45 -12.2 -11.4 -11.6 -11.7 0.97", "In 32 (5 O) 3.64 -315 -345 -343 -367 0.17", "In 14 (5 O, was 6 O) 3.65 -213 204 202 216 0.60", "O 151 (In2Ga) 3.76 5.34 5.73 5.27 6.03 0.51", "In 5 (5 O, was 4 O) 3.82 -241 -267 -263 -284 0.61", "O 156 (InGa2Zn) 3.86 -3.59 -2.79 -2.63 -2.87 0.72", "O 161 (In2Ga2) 3.94 -1.44 1.11 0.96 1.25 0.26"]}, "run_times": ["r²SCAN ground state, with core levels and field gradients, in VASP, 2 runs (174 to 175 atoms): 596 to 948 s each on 16 vCPUs (AMD EPYC, Intel Xeon).", "LAK ground state, with core levels and field gradients, in VASP (175 atoms): 699 s on 16 vCPUs (Intel Xeon).", "HSE06 ground state, with core levels and field gradients, in VASP (175 atoms): 3,137 s on 16 vCPUs (Intel Xeon)."]}